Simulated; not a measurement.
{"formula": "BaAu2SnSeS3", "space_group": "P1", "property": "second-order optical susceptibility", "method": {"name": "r²SCAN perturbation theory to third order, for the electrons at low frequency with the ions held, on the structure from r²SCAN+rVV10", "program": "The DFT code, with our own scripts for the figures over directions", "known_error": "In our tests on CdTe, ZnGeP₂, GaAs and ZnO, whose gaps in r²SCAN are under 1.5 eV, the largest entries were 1.2, 1.2, 1.35 and 3.2 times those measured with infrared light (ZnO's by Zu et al., arXiv:2304.14532), and a smaller entry was far rougher."}, "notes": ["The response has local fields but no excitons, and keeps r²SCAN's own gap, which is about 1.0 eV on its k-mesh, though a mesh can miss the band edges.", "d is half of χ⁽²⁾, in Voigt's notation with x along a and y in the plane of a and b. Symmetry, and Kleinman's at low frequency, gives the entries that aren't listed, and all change sign in the inverted crystal.", "A powder's d is Kurtz and Perry's root mean square over orientations, which ignores phase matching. The largest d is a size, without its sign.", "Where a cation has a lone pair, as Pb, Bi and Sn can, r²SCAN can greatly overstate the polar distortion, as it did in PbTiO₃ and Sn₂P₂S₆.", "The values leave out spin–orbit coupling."], "caution": "The crystal's structure or ground state is in some doubt; see the notes after the results.", "structure": {"cell": {"a": 6.552, "b": 6.53, "c": 6.57, "alpha": 119.42, "beta": 102.71, "gamma": 105.9}, "sites": [["Ba", "1a", 0, 0, 0], ["Au", "1a", 0.3228, 0.504, 0.8239], ["Au", "1a", 0.6934, 0.4989, 0.1655], ["Sn", "1a", 0.5023, 0.0072, 0.497], ["Se", "1a", 0.5038, 0.6004, 0.4594], ["S", "1a", 0.1531, 0.0456, 0.5383], ["S", "1a", 0.496, 0.9617, 0.1053], ["S", "1a", 0.8568, 0.3851, 0.8709]], "relaxed_in": "r²SCAN+rVV10", "starting_structure": "a calculated one from the Open Quantum Materials Database"}, "values": {"powder_d_pm_per_V": 13.0, "largest_d_with_pump_and_harmonic_polarised_alike_pm_per_V": 24.3, "light_polarised_for_that_d": "at θ = 82° from z and φ = 103° from x", "d_pm_per_V": {"d22": -20.4, "d33": -9.54, "d11": -8.39, "d12": 8.09, "d13": 6.98, "d23": 6.32, "d31": 5.96, "d16": 4.84, "d32": -3.91, "d14": 3.2}, "refractive_indices_for_light_polarised": {"at θ = 51° from z and φ = −32° from x": 2.398, "at θ = 89° from z and φ = 58° from x": 2.539, "at θ = 39° from z and φ = 149° from x": 2.744}, "miller_ratio_pm_per_V": 0.075}, "ground_state": {"method": "r²SCAN+rVV10", "program": "dft", "energy_above_hull_meV_per_atom": 32, "magnetic_order": "none"}, "notes_on_the_results": {"notes": ["Miller's ratio is the powder's d over the cube of the mean linear susceptibility. The run bounds its own numerical error at 0.22 pm/V in an entry of d.", "The remaining notes are on the crystal's structure and ground state.", "At its size, the gap in r²SCAN+rVV10 is typically 20 to 40% too narrow, by our tests, and can be under half the real one."]}, "run_times": {"this_property": ["r²SCAN DFPT Raman tensors and χ⁽²⁾ with their ground state (8 atoms, 4×4×4 k-mesh, 6×6×6 k-mesh for the density and further k-points of its own for the field's response): 4.1 min on 16 vCPUs (AMD EPYC)."]}}